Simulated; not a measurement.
{"formula": "YSeF", "space_group": "P2_1/m", "property": "point defect", "of": {"defect": "Eu on Y's site", "site": ["Y", "2e", 0.5443, 0.25, 0.3726]}, "method": {"name": "HSE06 supercell at one k-point, with the atoms held where r²SCAN left them after a search in PBEsol, and corrected for its size", "program": "VASP 6.6.1, with our DFT code for the band gap and the permittivities, and pydefect 0.10.1 for the correction", "known_error": "Levels of a 4f shell weren't checked against measurement, but in r²SCAN Eu's lay 1.1 and 2.9 eV nearer the valence band, in two crystals, than an empirical model of spectra puts them."}, "notes": ["Each charge's spin was set by Hund's rule. An electron that might trap itself beside it wasn't sought.", "The remaining notes are on the crystal's structure and ground state.", "The gap in r²SCAN is typically 20 to 30% too narrow, by our tests."], "caution": "Some of these results are doubtful; see the notes after them.", "values": {"stable_charges": null, "transition_levels": null}, "structure": {"cell": {"a": 9.982, "b": 4.086, "c": 13.033, "beta": 104.73}, "sites": [["Y", "2e", 0.0389, 0.25, 0.3799], ["Y", "2e", 0.377, 0.25, 0.8864], ["Y", "2e", 0.5443, 0.25, 0.3726], ["Y", "2e", 0.8831, 0.25, 0.8609], ["Se", "2e", 0.1602, 0.25, 0.9885], ["Se", "2e", 0.3289, 0.25, 0.4819], ["Se", "2e", 0.5868, 0.25, 0.7708], ["Se", "2e", 0.7579, 0.25, 0.2642], ["F", "2e", 0.0859, 0.25, 0.2062], ["F", "2e", 0.5503, 0.25, 0.0444], ["F", "2e", 0.9128, 0.25, 0.6935], ["F", "2e", 1.0189, 0.25, 0.5501]], "relaxed_in": "r²SCAN", "starting_structure": "a calculated one from the Materials Project"}, "ground_state": {"method": "r²SCAN", "program": "our DFT code", "energy_above_hull_meV_per_atom": 12, "magnetic_order": "none"}, "notes_on_the_results": {"notes": ["Charges from +2 to −2 were calculated, in a supercell of 72 atoms whose images lie 10.0 Å apart. There, at one mean-value k-point, away from Γ, VASP relaxed 19 defect structures with PBEsol, and then, with r²SCAN, the best at each charge that the defect held. A relaxation stops, often at its first step in the second functional, once it is predicted to gain under 4 meV more in the first or 8 meV in the second, and that gain is counted. One that runs out of steps may have up to 50 meV left. The size correction (after Kumagai and Oba) uses a static permittivity of 12.8 to 13.7 by axis. Of three sites it is on the one that is lowest at a charge of 0, by 0.04 and 0.08 eV in PBEsol. Its other charges were started only there, and on another site its levels may differ. Of the four sites that Y has, only three were calculated.", "VASP then ran HSE06 on three of the defect's structures and on the perfect cell, with the atoms held. Those are the states that were stable in r²SCAN or might become so, with any other spin that lay lowest in PBEsol but that neither of the two could hold, and the hybrid hasn't tested any other charge. The valence-band top is the perfect cell's highest level, moved by r²SCAN's step from its k-point to the true top, and the gap of 3.1 eV is HSE06's by our DFT code.", "Its levels in HSE06 aren't settled, since not every run finished soundly.", "Counting from the valence-band top, the study from r²SCAN's energies, in the same gap, has (0/−1) at 1.31 eV.", "These further numbers aren't settled. By HSE06's own states, at 0 and −1, (0/−1) lies 1.24 eV above the valence-band top."]}, "run_times": {"this_property": ["Our DFT code, r²SCAN single point (24 atoms, 18 k-points): 19 s on 4 vCPUs (AMD EPYC).", "Our DFT code, HSE06 single point with band energies (24 atoms, 18 k-points, bands at 2 k-points): 4.5 min on 16 vCPUs (AMD EPYC).", "Our DFT code, r²SCAN single point with band energies (24 atoms, 36 k-points, bands at 4 k-points): 11 s on 16 vCPUs (AMD EPYC).", "Our DFT code, r²SCAN DFPT Γ-point phonons, permittivity and Born charges with their ground state (24 atoms, 36 k-points, further k-points of its own for the field's response): 3.0 min on 16 vCPUs (AMD EPYC).", "pydefect, finite-size charge corrections, 20 runs: 2 to 4 s each on 4 vCPUs, summing to 50 s.", "Its runs, timed or not, include those on the perfect crystal, and the semilocal search for the defect's structures."]}}